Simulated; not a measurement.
{"formula": "LuInO3", "space_group": "P6_3cm", "property": "piezoelectric response", "method": {"name": "r²SCAN, from the Berry phases and stresses of strained cells, the Born charges and the vibrations at Γ, at 0 K", "program": "dft", "known_error": "In our tests of r²SCAN on three crystals like wurtzite, d₃₃ was 2 to 20% from the measured one, and a soft crystal's coefficients, or those whose electrons' and atoms' parts largely cancel, can be much further off."}, "notes": ["The coefficients are the independent ones of one domain, in Voigt's notation, with x along a and y in the plane of a and b. e is for a held strain, and d for a free crystal. Both change sign in the inverted crystal.", "The remaining notes are on the crystal's structure and ground state.", "The gap of an oxide of Zn, Cd, In or tetravalent Sn in r²SCAN is often half the real one."], "caution": "Some of these results are doubtful; see the notes after them.", "values": {"largest_longitudinal_e_C_per_m2": 0.09, "largest_longitudinal_d_pC_per_N": 0.2, "largest_shear_d_pC_per_N": 0.2, "size_of_hydrostatic_d_pC_per_N": 0.4, "largest_longitudinal_g_mV_m_per_N": 2.1, "largest_thickness_coupling_k2_percent": 0.0, "largest_shear_thickness_coupling_k2_percent": 0.0, "largest_clamped_film_e31f_C_per_m2": 0.04, "largest_harvesting_figure_GPa": 0.01, "e_C_per_m2": {"e15": 0.01, "e31": -0.06, "e33": -0.09}, "d_pC_per_N": {"d15": 0.1, "d31": -0.1, "d33": -0.2}, "elastic_constants_GPa": {"C11": 237, "C12": 130, "C13": 120, "C33": 289, "C44": 73.1}}, "structure": {"cell": {"a": 6.202, "c": 12.189}, "sites": [["Lu", "2a", 0, 0, 0], ["Lu", "4b", "1/3", "2/3", 0.0359], ["In", "6c", 0.3333, 0, 0.2699], ["O", "2a", 0, 0, 0.3065], ["O", "4b", "1/3", "2/3", 0.2372], ["O", "6c", 0.3027, 0, 0.0972], ["O", "6c", 0.367, 0, 0.4402]], "relaxed_in": "r²SCAN", "starting_structure": "a calculated one from the Alexandria database"}, "ground_state": {"method": "r²SCAN", "program": "dft", "energy_above_hull_meV_per_atom": 33, "magnetic_order": "none"}, "notes_on_the_results": {"notes": ["The longitudinal e is largest in size along c, at −0.09 C/m². Of that, −0.07 comes from the electrons with the atoms held, and −0.02 from the atoms' shifts.", "A plate's most nearly longitudinal thickness vibration has a coupling k² of under 0.1%, however the plate is cut. A shear thickness vibration's k² is under 0.1% in any cut.", "In a film that its substrate holds in the plane, the transverse coefficient e₃₁,f, which is the charge on its faces for a stretch in the plane, is up to 0.04 C/m² in size, with the film's normal along any direction 50° from c. The harvesting figure e₃₁,f²/ε is under 0.1 GPa.", "In size, the largest longitudinal d is 0.2 pC/N, along c. The largest voltage coefficient g of a plate with electrodes on its faces, which is d over the free crystal's permittivity, both along its normal, is 2.1 mV m/N, along c. The largest shear coefficient of any cut is 0.2 pC/N in size, with the field along any direction 30° from c, and the shear in a plane that contains the field. The hydrostatic coefficient, which is the polarisation that an equal pressure on all sides gives, is 0.4 pC/N in size. For a field along the polar axis, in whichever sense gives the larger result, the least of the three principal strain coefficients is 0.1 pC/N. That is no further from zero than its error of 0.8 pC/N, so its sign isn't settled.", "No total e here reaches 0.1 C/m², and two programs' values can differ by 0.02 C/m², so e and the figures that follow from it are rough.", "The remaining notes are on the crystal's structure and ground state.", "Learned potentials relaxed some other structures of this formula and put them higher, and DFT didn't calculate them, so one may still be lower."]}, "run_times": {"this_property": ["r²SCAN DFPT Γ-point phonons, permittivity and Born charges with their ground state (30 atoms, 75 k-points, further k-points of its own for the field's response): 3.0 min on 16 vCPUs (AMD EPYC).", "r²SCAN single point with Berry-phase polarisation, 5 runs (30 atoms, 32 k-points): 21 to 50 s each on 4 vCPUs (AMD EPYC), summing to 2.7 min.", "Together these used 58 vCPU-minutes."]}}